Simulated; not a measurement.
{"formula": "CsCl", "space_group": "Pm-3m", "property": "relaxed structure and ground state", "method": {"name": "r²SCAN", "program": "dft", "in_general": "The crystal is relaxed with density functional theory in a plane-wave PAW code, using r²SCAN, a meta-GGA functional, with spin. DFT starts from a learned potential's guess (PET-MAD or PET-OMat) where that lies near the starting structure, and from the starting structure too where the guess goes far. A few collinear magnetic orders are tried wherever a moment survives, and the relaxation keeps the starting symmetry unless such an order lowers it. All this is at 0 K, for perfectly ordered crystals, without zero-point energy, spin–orbit coupling, a Hubbard U or long-range dispersion forces."}, "values": {"volume_Å3_per_atom": 35.49, "density_g_per_cm3": 3.94, "formation_energy_eV_per_atom": -2.248, "cohesive_energy_eV_per_atom": 3.24, "band_gap_eV": 5.91, "least_direct_gap_eV": 5.91, "magnetic_order": "none"}, "structure": {"cell": {"a": 4.14}, "sites": [["Cs", "1a", 0, 0, 0], ["Cl", "1b", 0.5, 0.5, 0.5]], "relaxed_in": "r²SCAN", "starting_structure": "a measured one from the Crystallography Open Database", "before_relaxation": {"space_group": "Pm-3m", "cell": {"a": 4.115}, "sites": [["Cs", "1a", 0, 0, 0], ["Cl", "1b", 0.5, 0.5, 0.5]]}}, "measured": ["Measured at an unlisted temperature: a = 4.123 Å (Wyckoff, Crystal Structures, volume 1, 1963; COD 9008789). The relaxed volume is 1.2% larger.", "The calculation began from the structure of COD 9009743 (the Crystallography Open Database).", "That cell is probably in kX units, and so 0.2% too short, which makes its volume 0.6% too small."], "notes_on_the_results": {"notes": ["Relaxed CsCl: space group Pm-3m, 2 atoms in the primitive cell, 35.49 Å³ per atom, 3.94 g/cm³", "Neighbours: Cs has 8 Cl at 3.59 Å [CsCl₈ cube]. Cl has 8 Cs at 3.59 Å.", "Formation energy: −2.248 eV per atom, from bcc Cs (space group Im-3m) and Cl₂ molecules.", "Magnetism: no moments survive from a start with parallel spins.", "Band gap (r²SCAN): 5.91 eV, direct, at Γ."]}, "run_times": {"this_calculation": ["r²SCAN single point (2 atoms, 128 k-points, spin-polarised): 3 s on 4 vCPUs (Intel Xeon 6975P-C).", "r²SCAN relaxation, 2 runs (2 atoms): 2 s (128 k-points, 4 steps) and 3 s (9×9×9 k-mesh, 2 steps) on 4 vCPUs (Intel Xeon 6975P-C).", "r²SCAN single point with band energies, 2 runs (2 atoms, 128 k-points): 3 s (bands at 2 k-points) and 4 s (bands at 48 k-points) on 4 vCPUs (Intel Xeon).", "Together these used 60 vCPU-seconds."]}}